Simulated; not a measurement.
{"formula": "SbAsO3", "space_group": "P2_1/c", "property": "dielectric response", "method": {"name": "r²SCAN perturbation theory for the field, and r²SCAN+rVV10 finite displacements for the vibrations, at 0 K", "program": "dft", "known_error": "In our tests against measurements, in r²SCAN, electronic permittivities of main-group and closed-shell compounds were typically 4% too high (65 crystals), and static ones under 20 were 4% off (85, mostly measured at room temperature)."}, "notes": ["The indices and the reflectance, at normal incidence, hold well below the gap and above the vibrations, and the polarisability is by Clausius and Mossotti's relation. A single permittivity is a mean over directions, and the single index and the reflectance follow from the mean electronic permittivity. The principal indices are listed lowest first, and the birefringence is their spread.", "Tensors have x along a and y in the plane of a and b, and a Born tensor is that of the atom at its site's listed position, with a row for each direction of the field. An element's sites are numbered in the structure's order.", "The listed frequencies are harmonic, at Γ and transverse, with each degenerate set given once. Stability away from Γ wasn't calculated.", "The values leave out spin–orbit coupling.", "The remaining notes are on the crystal's structure and ground state.", "The gap in r²SCAN+rVV10 is typically 20 to 30% too narrow, by our tests."], "structure": {"cell": {"a": 4.553, "b": 13, "c": 6.735, "beta": 127.26}, "sites": [["Sb", "4e", 0.1846, 0.1444, 0.1772], ["As", "4e", 0.2801, 0.094, 0.7442], ["O", "4e", 0.0162, 0.5935, 0.6658], ["O", "4e", 0.1369, 0.2102, 0.5687], ["O", "4e", 0.3452, 0.6396, 0.4526]], "relaxed_in": "r²SCAN+rVV10", "starting_structure": "a measured one from the Crystallography Open Database"}, "values": {"static_permittivity": 9.44, "electronic_permittivity": 4.3, "ionic_permittivity": 5.14, "refractive_index": 2.07, "principal_refractive_indices": [2.004, 2.077, 2.14], "birefringence": 0.137, "reflectance_below_the_gap": 0.122, "electronic_polarisability_Å3_per_formula_unit": 9.92, "static_permittivity_tensor": [[11.0, 0, -1.07], [0, 9.75, 0], [-1.07, 0, 7.6]], "electronic_permittivity_tensor": [[4.51, 0, -0.18], [0, 4.31, 0], [-0.18, 0, 4.08]], "born_charges_e": [{"site": "Sb", "mean": 3.59, "tensor": [[4.11, -0.01, -0.48], [0.17, 3.5, 0.21], [0.13, 0.48, 3.15]]}, {"site": "As", "mean": 2.86, "tensor": [[3.05, 0.41, 0.24], [0.2, 2.61, -0.66], [-0.59, -0.62, 2.91]]}, {"site": "O1", "mean": -2.16, "tensor": [[-2.99, -0.24, 1.23], [0.17, -1.34, 0.48], [0.8, 0.31, -2.16]]}, {"site": "O2", "mean": -2.14, "tensor": [[-1.12, 0.21, 0.32], [0.28, -3.67, -0.12], [0.24, 0.99, -1.61]]}, {"site": "O3", "mean": -2.15, "tensor": [[-3.05, 0.37, -1.3], [0.28, -1.1, 0.13], [-0.58, 0.42, -2.29]]}], "infrared_active_frequencies_cm-1": [50, 68, 83, 138, 142, 153, 179, 183, 194, 200, 205, 276, 295, 322, 343, 403, 421, 434, 463, 517, 534, 611, 612, 632, 702, 736, 770], "permittivity_that_each_adds": [0.43, 0.01, 0.27, 0.14, 0.31, 0.02, 0.14, 0.19, 0.03, 0.16, 0.76, 0.09, 0.07, 0.06, 0.01, 0.18, 0.37, 0.25, 0.07, 0.44, 0.03, 0.52, 0.0, 0.21, 0.21, 0.14, 0.04], "other_optical_frequencies_cm-1": [37, 41, 54, 71, 79, 80, 130, 150, 154, 171, 181, 201, 201, 211, 271, 294, 320, 339, 416, 419, 437, 473, 518, 527, 615, 617, 629, 720, 762, 807], "highest_polar_longitudinal_frequency_cm-1": 811}, "ground_state": {"method": "r²SCAN+rVV10", "program": "dft", "energy_above_hull_meV_per_atom": 0, "magnetic_order": "none"}, "notes_on_the_results": {"notes": ["Light that passes straight through the layers has indices of 2.004 and 2.140, which differ by 0.137.", "For a field straight across the layers the static permittivity is 9.75. Of the 5.14 that the ions add to the mean permittivity, 0.76 comes from the vibration at 205 cm⁻¹ (kinetic energy 55% O, 25% Sb and 20% As), 0.52 from that at 611 cm⁻¹ (90% O) and 0.44 from that at 517 cm⁻¹ (88% O). The lowest vibration that adds 0.1 or more is at 50 cm⁻¹ (45% Sb, 30% As and 25% O), and adds 0.43. The polar vibrations' mean frequency, weighted by what each adds and taken over inverse squares, is 135 cm⁻¹.", "The lowest optical vibration's kinetic energy is 55% Sb, 25% As and 20% O, and the highest one's 90% O.", "The structure's symmetry forbids piezoelectricity."]}, "run_times": {"this_property": ["r²SCAN+rVV10 finite-difference Γ-point phonons with their ground state (20 atoms, 30 k-points): 1.7 min on 16 vCPUs (AMD EPYC).", "r²SCAN DFPT permittivity and Born charges with their ground state (20 atoms, 30 k-points, 30-point k-mesh for the density and further k-points of its own for the field's response): 19 s on 16 vCPUs (AMD EPYC).", "Together these used 32 vCPU-minutes."]}}